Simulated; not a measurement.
{"formula": "Fe3SnGe", "space_group": "R-3m", "property": "orbital make-up of the electronic states", "method": {"name": "r²SCAN, with Löwdin's projections of the states", "program": "our DFT code", "known_error": "In our tests on 61 crystals, our DFT code and VASP agreed within 0.05 eV on a centre and 1 point on a share nine times in ten, but another choice of orbitals often changes a share by 10 to 60% of itself, and typically moves a centre by 0.1 eV, or by 0.3 for an early metal's d and 0.7 for a metal's p."}, "notes": ["Our DFT code projects the states on free atoms' orbitals, made orthogonal by Löwdin's method, and our own script averages over energy, so counts and shares are approximate.", "A shell's centre is the mean energy of the middle 80% of its filled states, over all its element's atoms, and its marks are the means around their 10% and 90% points. Its count includes its share of the bonds, so a formally empty shell has one too.", "Energies are from the Fermi level, and states are counted down to −12 eV, or −17 for Sn 5s, Sn 5p, Ge 4s and Ge 4p. A shell may have gaps between its marks, so its centre is a mean and needn't be a level. Weight in a distant band can pull a mark far out, and the centre too.", "Densities of states are of both spins, and are converged to about 5%, except beside narrow peaks and in dips. Those at the Fermi level are averaged over about 0.1 eV, so beside a steep edge they take in its tail.", "The rest of the states lies in shells that aren't named, such as most elements' outer s, or in no orbital, as between the atoms. Most metals' empty p shells aren't projected on, so their neighbours' counts and shares take in part of that weight.", "These states are calculated without spin–orbit coupling, which would split Sn 5p.", "The remaining notes are on the crystal's structure and ground state.", "r²SCAN puts the magnetic metals Cr, Fe and Co too low in energy beside many of their compounds, so one that has been made can seem unstable, most of all where that element is among its competing phases. r²SCAN puts grey tin, the reference for Sn, about 0.1 eV per atom too far below white tin, the metal (against the real difference in Mehl et al., arXiv:2010.07168). So a metal's formation energy can be about 0.1 eV too high for each Sn atom, as our fit to measured intermetallics also finds, with a wide scatter. That changes its energy above the hull only where elemental Sn is a competing phase.", "r²SCAN can give a metal moments that are too large, or that the real one lacks, and can choose the wrong order."], "values": {"filled_shells": {"Fe 3d": {"electrons_per_atom": 6.8, "centre_eV": -2.72, "lower_mark_eV": -4.7, "upper_mark_eV": -0.8}, "Sn 5s": {"electrons_per_atom": 1.4, "centre_eV": -8.06, "lower_mark_eV": -10.6, "upper_mark_eV": -3.4}, "Sn 5p": {"electrons_per_atom": 2.9, "centre_eV": -3.76, "lower_mark_eV": -7.9, "upper_mark_eV": -1.0}, "Ge 4s": {"electrons_per_atom": 1.6, "centre_eV": -9.24, "lower_mark_eV": -11.1, "upper_mark_eV": -3.6}, "Ge 4p": {"electrons_per_atom": 3.1, "centre_eV": -3.87, "lower_mark_eV": -6.6, "upper_mark_eV": -1.1}}, "states_at_the_fermi_level_per_eV_per_atom": 0.62, "mean_states_per_eV_per_atom_in_ranges_from_the_fermi_level": {"−1.5 to 0 eV": 0.71, "−0.3 to 0 eV": 0.53, "0 to 0.3 eV": 0.54, "0 to 1.5 eV": 0.67}, "shares_at_the_fermi_level_percent": {"Fe 3d": 69, "Ge 4p": 14, "Sn 5p": 8, "Sn 5s": 2, "Ge 4s": 1, "the rest": 6}, "states_at_the_fermi_level_per_eV_per_atom_of_its_element": {"Fe 3d": 0.71, "Sn 5s": 0.05, "Sn 5p": 0.26, "Ge 4s": 0.036, "Ge 4p": 0.44}}, "structure": {"cell": {"a": 5.101, "c": 20.355}, "sites": [["Fe", "18h", 0.1634, 0.8366, 0.4462], ["Sn", "6c", 0, 0, 0.3317], ["Ge", "6c", 0, 0, 0.116]], "relaxed_in": "r²SCAN", "starting_structure": "a calculated one, made by putting other elements into a structure from the Materials Project or the Crystallography Open Database and relaxing it with the learned potential PET-OMat"}, "ground_state": {"method": "r²SCAN", "program": "our DFT code", "energy_above_hull_meV_per_atom": 66, "magnetic_order": "ferromagnetic"}, "notes_on_the_results": {"notes": ["Within 1.5 eV of the Fermi level the density of states, per eV and atom and averaged over about 0.1 eV, is highest (1.32) at the upper end of that range. Within 1.5 eV of the Fermi level it is lowest (0.35) at +0.45 eV."]}, "run_times": {"this_property": ["Our DFT code, r²SCAN single point with density of states (10 atoms, 8×8×8 k-mesh, 15×15×15 k-mesh for the density of states, spin-polarised): 47 s on 16 vCPUs (AMD EPYC)."]}}